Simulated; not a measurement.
{"material": "amorphous Si₆₈Al₁₈Ca₁₄ oxynitride with 25% N", "family": "silicate glasses and oxynitrides", "design": {"base": "Si", "second": "Al", "second_percent": 18, "third": "Ca", "third_percent": 14, "fourth": null, "fourth_percent": 0, "nitrogen": 25}, "nominal_atomic_percent": {"Al": 6.99, "Ca": 5.44, "N": 15.28, "O": 45.85, "Si": 26.42}, "method": "One cell of this glass, which learned potentials quenched from the melt and DFT then relaxed. One cell's values scatter about the glass's. Springs kept the hot anions from pairing. So fast a quench leaves more disorder than a real glass has, and the composition may really crystallise or unmix. VASP then calculated the cells in r²SCAN+rVV10 at one k-point, without spin. A cell counts as relaxed if no force is over 0.15 eV/Å. A learned potential proposes how the ions follow a strain or a field, and directions in which it slides are pinned. That can leave one cell's modulus a fifth too high. The moduli are Voigt's averages, an upper bound. Neighbours are counted within 1.32 times the cation's usual distance to its three nearest anions, and their means are over the cations. The mean bond length averages each kind of bond's median. The formation energy is from the elements' crystals and molecules, whose runs had their own cutoff and k-meshes, with no correction. The electrons' responses are plain r²SCAN's. The spectrum is of independent electrons on a finer mesh, with the empty bands raised by HSE06's shift. Tauc's line is fitted where α is 30,000 to 200,000 per cm, and no gap is given where it ends well below the cells' lowest transitions. The index is at 633 nm, from ε∞ in a finite field, with that spectrum's dispersion.", "check_against_measurements": {"summary": "Against measurements on dense films and bulk glasses of oxides and oxynitrides, this method's mean error, and its root-mean-square error in a change, were: density 1% low and 5% (45 cases); Young's modulus 18% low and 21% (29 cases); index 1% high and 3% (34 cases); dielectric constant κ 3% low and 37% (76 cases); Tauc gap 13% low and 23% (31 cases, and 1 with no value). Over amorphous materials of all sorts, they were 1% high and 2% for 50 bond lengths, and 1% high and 13% for 53 coordination numbers. No formation energy or thermal conductivity was compared.", "properties": {"density": {"bar": "met", "least_change_taken_as_resolved": "12%"}, "Young's modulus": {"bar": "missed, with an error in a change of 21% (23% among films), against a bar of 11% and 64% for predicting no change", "least_change_taken_as_resolved": "26%"}, "refractive index": {"bar": "missed, with an error in a change of 4.1% among films, against a bar of 3.5% and 19% for predicting no change", "least_change_taken_as_resolved": "7%"}, "dielectric constant κ": {"bar": "missed, with an error in a change of 37% (45% among films), against a bar of 15% and 90% for predicting no change", "least_change_taken_as_resolved": "57%"}, "Tauc gap": {"bar": "missed, with an error in a change of 23%, against a bar of 9% and 39% for predicting no change", "least_change_taken_as_resolved": "26%"}, "mean bond length": {"bar": "missed, with an error in a change of 2.7% among films, against a bar of 2% and 22% for predicting no change", "least_change_taken_as_resolved": "4%"}, "mean coordination number": {"bar": "missed, with an error in a change of 13% (15% among films), against a bar of 10% and 69% for predicting no change", "least_change_taken_as_resolved": "17%"}}}, "atoms_in_the_cell": {"Al": 7, "Ca": 5, "N": 15, "O": 45, "Si": 26}, "density_g_per_cm3": 2.715, "youngs_modulus_gpa": 115.53, "mean_coordination": 4.289, "mean_bond_length_angstrom": 1.829, "formation_energy_ev_per_atom": -2.544, "static_dielectric_constant": 6.293, "refractive_index": 1.679, "tauc_gap_ev": 5.744, "bulk_modulus_gpa": 83.252, "shear_modulus_gpa": 45.53, "electronic_dielectric_constant": 2.768, "hse06_gap_between_levels_at_gamma_ev": 4.516, "failures": [], "structure_from_the_learned_potential": {"cubic_cell_side_angstrom": 10.789, "positions_angstrom": {"Al": [[4.941, 10.459, 4.887], [0.215, 6.027, 2.776], [2.071, 2.798, 6.21], [1.754, 9.418, 0.774], [6.325, 0.043, 1.282], [9.863, 7.816, 1.171], [8.827, 2.86, 6.82]], "Ca": [[1.413, 2.565, 0.789], [5.29, 10.085, 8.66], [9.788, 0.248, 2.17], [7.833, 0.685, 4.537], [2.158, 9.91, 6.831]], "N": [[1.62, 3.653, 4.7], [9.765, 5.086, 3.852], [1.643, 4.706, 10.249], [6.958, 5.076, 4.307], [0.602, 10.679, 8.835], [5.322, 1.704, 0.946], [10.678, 9.348, 0.543], [0.116, 2.528, 2.774], [5.548, 2.728, 3.671], [10.557, 6.126, 1.017], [7.575, 2.876, 10.115], [1.579, 2.142, 9.273], [4.165, 4.886, 4.782], [8.438, 7.491, 4.93], [4.397, 0.33, 3.204]], "O": [[1.882, 5.788, 3.156], [5.711, 3.239, 6.401], [9.789, 2.301, 8.333], [6.751, 0.244, 10.306], [2.453, 8.591, 10.208], [10.347, 7.743, 3.038], [2.122, 3.99, 7.462], [3.578, 2.212, 5.556], [2.1, 6.262, 5.685], [8.498, 4.521, 7.127], [5.572, 1.782, 8.696], [8.442, 6.982, 8.054], [2.189, 9.395, 2.452], [5.749, 9.186, 1.08], [6.739, 8.376, 9.52], [9.069, 9.434, 9.003], [5.4, 0.5, 6.395], [8.182, 8.041, 0.953], [8.243, 3.018, 3.025], [5.822, 7.125, 5.568], [3.552, 6.444, 9.366], [3.289, 0.217, 8.537], [10.183, 3.471, 0.006], [0.315, 8.241, 5.598], [9.663, 0.922, 10.564], [7.619, 1.621, 6.858], [3.837, 8.58, 7.847], [6.313, 4.515, 1.795], [7.638, 0.28, 2.382], [1.493, 7.629, 7.89], [3.879, 5.357, 1.077], [1.002, 1.473, 6.685], [9.555, 9.986, 4.29], [5.203, 6.62, 2.996], [6.439, 9.525, 4.709], [2.151, 0.34, 0.355], [1.745, 0.778, 3.917], [2.974, 2.553, 2.489], [10.033, 5.407, 9.201], [3.805, 3.871, 9.614], [10.507, 5.997, 6.731], [9.474, 2.638, 5.207], [3.325, 9.685, 4.936], [5.995, 6.664, 0.427], [7.249, 8.948, 7.055]], "Si": [[2.862, 10.4, 3.505], [0.945, 6.992, 6.498], [9.113, 2.438, 10.072], [6.692, 8.118, 0.38], [9.344, 5.689, 7.804], [2.141, 0.515, 9.543], [9.738, 3.33, 3.732], [7.94, 8.433, 8.45], [6.976, 8.277, 5.567], [10.158, 10.194, 9.951], [4.714, 3.263, 5.112], [3.286, 5.245, 10.388], [2.436, 5.151, 4.53], [0.43, 1.477, 8.183], [5.451, 5.981, 4.476], [4.565, 1.86, 2.448], [6.027, 1.819, 7.142], [9.892, 8.456, 4.474], [5.352, 5.803, 1.592], [2.299, 3.643, 8.993], [6.807, 3.759, 3.129], [8.433, 5.852, 4.48], [6.294, 1.827, 10.251], [10.766, 5.04, 10.574], [1.636, 2.392, 3.553], [2.881, 7.823, 8.851]]}}, "structure_relaxed_by_dft": {"cubic_cell_side_angstrom": 10.782, "positions_angstrom": {"Al": [[4.94, 10.448, 4.875], [0.215, 6.02, 2.773], [2.061, 2.802, 6.209], [1.752, 9.408, 0.78], [6.322, 0.044, 1.279], [9.85, 7.809, 1.176], [8.826, 2.856, 6.817]], "Ca": [[1.396, 2.553, 0.788], [5.303, 10.083, 8.64], [9.775, 0.259, 2.168], [7.825, 0.688, 4.542], [2.167, 9.909, 6.83]], "N": [[1.623, 3.647, 4.69], [9.763, 5.084, 3.853], [1.644, 4.692, 10.254], [6.949, 5.069, 4.314], [0.604, 10.671, 8.83], [5.318, 1.7, 0.94], [10.671, 9.336, 0.536], [0.113, 2.529, 2.765], [5.54, 2.719, 3.675], [10.542, 6.122, 1.014], [7.569, 2.889, 10.107], [1.592, 2.134, 9.266], [4.161, 4.881, 4.785], [8.433, 7.491, 4.931], [4.391, 0.329, 3.198]], "O": [[1.884, 5.787, 3.147], [5.729, 3.24, 6.397], [9.786, 2.308, 8.335], [6.764, 0.246, 10.301], [2.457, 8.617, 10.186], [10.332, 7.737, 3.037], [2.086, 3.996, 7.462], [3.578, 2.217, 5.586], [2.098, 6.26, 5.678], [8.492, 4.518, 7.106], [5.569, 1.771, 8.689], [8.441, 6.976, 8.068], [2.185, 9.373, 2.457], [5.732, 9.184, 1.083], [6.724, 8.375, 9.511], [9.059, 9.439, 8.984], [5.41, 0.502, 6.375], [8.169, 8.039, 0.95], [8.237, 3.016, 3.023], [5.813, 7.127, 5.574], [3.544, 6.448, 9.377], [3.299, 0.208, 8.543], [10.186, 3.456, 0.007], [0.315, 8.248, 5.593], [9.651, 0.916, 10.555], [7.63, 1.609, 6.874], [3.857, 8.575, 7.831], [6.307, 4.509, 1.798], [7.629, 0.293, 2.385], [1.502, 7.638, 7.88], [3.876, 5.346, 1.085], [0.994, 1.474, 6.68], [9.539, 9.988, 4.288], [5.202, 6.621, 3.0], [6.439, 9.52, 4.691], [2.138, 0.343, 0.369], [1.745, 0.774, 3.912], [2.967, 2.547, 2.477], [10.035, 5.374, 9.183], [3.808, 3.871, 9.595], [10.5, 6.003, 6.728], [9.466, 2.631, 5.203], [3.324, 9.679, 4.937], [5.987, 6.658, 0.425], [7.245, 8.947, 7.046]], "Si": [[2.86, 10.387, 3.502], [0.946, 6.995, 6.49], [9.101, 2.436, 10.067], [6.677, 8.114, 0.377], [9.337, 5.682, 7.798], [2.144, 0.504, 9.545], [9.733, 3.331, 3.728], [7.929, 8.428, 8.443], [6.973, 8.274, 5.558], [10.151, 10.184, 9.94], [4.714, 3.261, 5.117], [3.285, 5.238, 10.388], [2.435, 5.146, 4.523], [0.431, 1.477, 8.182], [5.444, 5.978, 4.485], [4.561, 1.856, 2.443], [6.035, 1.818, 7.138], [9.881, 8.454, 4.471], [5.347, 5.799, 1.597], [2.297, 3.639, 8.989], [6.8, 3.753, 3.136], [8.428, 5.846, 4.477], [6.295, 1.832, 10.242], [10.757, 5.033, 10.569], [1.631, 2.388, 3.545], [2.893, 7.826, 8.841]]}}, "run_times": ["melt and quench on the learned potential PET-MAD-S 1.6 (with VASP's single points, to correct its pressure), 6 runs (98 to 100 atoms): 6,333 to 6,949 s each on 4 vCPUs (AMD EPYC).", "r²SCAN+rVV10 relaxation in VASP, 6 runs (98 to 100 atoms): 229 to 389 s each on 16 vCPUs (AMD EPYC, Intel Xeon).", "r²SCAN response to a field in VASP, 4 runs (98 to 100 atoms): 614 to 1,574 s each on 16 vCPUs (AMD EPYC, Intel Xeon).", "r²SCAN+rVV10 force constants in VASP, 4 runs (98 to 100 atoms): 421 to 606 s each on 16 vCPUs (AMD EPYC).", "r²SCAN+rVV10 elastic constants in VASP, 6 runs (98 to 100 atoms): 669 to 1,050 s each on 16 vCPUs (AMD EPYC, Intel Xeon).", "HSE06 levels in VASP, 4 runs (98 to 100 atoms): 99 to 232 s each on 16 vCPUs (AMD EPYC, Intel Xeon).", "r²SCAN optical spectrum in VASP, 4 runs (98 to 100 atoms): 472 to 633 s each on 16 vCPUs (AMD EPYC)."]}